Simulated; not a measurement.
{"formula": "TlCl3", "space_group": "C2/m", "property": "orbital make-up of the electronic states", "method": {"name": "r²SCAN+rVV10, with Löwdin's projections of the states", "program": "our DFT code", "known_error": "In our tests on 61 crystals, our DFT code and VASP agreed within 0.05 eV on a centre and 1 point on a share nine times in ten, but another choice of orbitals often changes a share by 10 to 60% of itself, and typically moves a centre by 0.1 eV, or by 0.3 for an early metal's d and 0.7 for a metal's p."}, "notes": ["Our DFT code projects the states on free atoms' orbitals, made orthogonal by Löwdin's method, and our own script averages over energy, so counts and shares are approximate.", "A shell's centre is the mean energy of the middle 80% of its filled states, over all its element's atoms, and its marks are the means around their 10% and 90% points. Its count includes its share of the bonds, so a formally empty shell has one too.", "Energies are from the valence-band top, and states are counted down to −17 eV. A shell may have gaps between its marks, so its centre is a mean and needn't be a level. Weight in a distant band can pull a mark far out, and the centre too.", "The shares of the highest filled and the lowest empty state are means over any states that are degenerate with them. Those within 0.3 eV can differ, since a flatter band nearby can outweigh that state.", "The rest of the states lies in shells that aren't named, such as most elements' outer s, or in no orbital, as between the atoms.", "These states are calculated without spin–orbit coupling, which would split Tl 6p.", "The remaining notes are on the crystal's structure and ground state.", "The gap of a halide in r²SCAN+rVV10 is typically 25 to 35% too narrow, by our tests."], "structure": {"cell": {"a": 6.576, "b": 11.373, "c": 6.296, "beta": 109.95}, "sites": [["Tl", "4g", 0, 0.1664, 0], ["Cl", "4i", 0.2326, 0, 0.2535], ["Cl", "8j", 0.2457, 0.1731, 0.7511]], "relaxed_in": "r²SCAN+rVV10", "starting_structure": "a calculated one from the Materials Project"}, "values": {"filled_shells": {"Tl 6s": {"electrons_per_atom": 1.0, "centre_eV": -5.38, "lower_mark_eV": -11.7, "upper_mark_eV": -4.6}, "Tl 6p": {"electrons_per_atom": 1.3, "centre_eV": null, "lower_mark_eV": null, "upper_mark_eV": -1.5}, "Cl 3p": {"electrons_per_atom": 5.3, "centre_eV": -1.11, "lower_mark_eV": -3.4, "upper_mark_eV": -0.2}}, "shares_within_0.3_eV_of_the_valence_band_top_percent": {"Cl 3p": 98, "the rest": 2}, "shares_within_0.3_eV_of_the_conduction_band_bottom_percent": {"Cl 3p": 47, "Tl 6s": 47, "Tl 6p": 1, "the rest": 6}, "shares_of_the_highest_filled_state_percent": {"Cl 3p": 98, "the rest": 2}, "shares_of_the_lowest_empty_state_percent": {"Tl 6s": 49, "Cl 3p": 44, "the rest": 7}}, "ground_state": {"method": "r²SCAN+rVV10", "program": "our DFT code", "energy_above_hull_meV_per_atom": 0, "magnetic_order": "none"}, "notes_on_the_results": {"notes": ["Part of Tl 6p lies far down, among the s bands, which pull its lower mark down to −13.9 eV, and can pull its centre too, which comes out at −6.54 eV, so neither is given as a value."]}, "run_times": {"this_property": ["Our DFT code, r²SCAN+rVV10 single point with density of states (8 atoms, 5×5×5 k-mesh, 10×10×10 k-mesh for the density of states): 24 s on 16 vCPUs (Intel Xeon)."]}}